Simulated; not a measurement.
{"formula": "BaAgAlF6", "space_group": "P312", "property": "infrared spectrum", "method": {"name": "r²SCAN, from the harmonic vibrations at Γ and the Born charges", "program": "dft", "known_error": "In our tests of r²SCAN on 200 measured infrared and Raman lines of 41 crystals, half of the frequencies were within 1.6% and nine in ten within 7%, soft ones worst, but no intensity was compared with a measurement."}, "notes": ["By symmetry, the optical modes are 3A1, seen in Raman spectra alone; 5A2, seen in infrared spectra alone; and 8E, seen in both Raman and infrared spectra.", "Only a few kinds of bond are examined in naming a mode's motion, so it may also stretch others.", "The lines are at their harmonic, transverse frequencies, and a negative one is imaginary. Stability away from Γ wasn't calculated. Intensities are areas, averaged over directions and for a mole of the formula as it's written. A relative one has the largest as 100, and is null where symmetry forbids the line. Brackets give the direction of the field that is absorbed. Only the main shares of the kinetic energy are given.", "The remaining notes are on the crystal's structure and ground state.", "r²SCAN puts Cu's and Ag's filled d levels too high, so such a compound's gap is typically 1 to 2 eV too narrow, and can close."], "caution": "Some of these results are doubtful; see the notes after them.", "structure": {"cell": {"a": 5.731, "c": 5.139}, "sites": [["Ag", "1a", 0, 0, 0], ["Ba", "1d", "1/3", "2/3", 0.5], ["Al", "1e", "2/3", "1/3", 0], ["F", "6l", 0.4097, 0.0717, 0.7964]], "relaxed_in": "r²SCAN", "starting_structure": "a calculated one from the Alexandria database"}, "values": {"infrared_active_lines": 13, "strongest_line_cm-1": null, "as_calculated_for_the_unstable_structure": {"strongest_line_cm-1": 558, "its_intensity_km_per_mol": 1072, "total_intensity_km_per_mol": 2392, "highest_polar_longitudinal_frequency_cm-1": 641, "lines": [{"frequency_cm-1": -53, "symmetry": "A2 (∥ c)", "relative_intensity": 3, "raman_active": false, "kinetic_energy": "F 67%, Ag 24%"}, {"frequency_cm-1": 72, "symmetry": "E (⊥ c)", "relative_intensity": 4, "raman_active": true, "kinetic_energy": "F 92%", "motion": "turns AlF₆ groups"}, {"frequency_cm-1": 77, "symmetry": "A2 (∥ c)", "relative_intensity": 2, "raman_active": false, "kinetic_energy": "Ag 45%, Ba 45%"}, {"frequency_cm-1": 102, "symmetry": "E (⊥ c)", "relative_intensity": 4, "raman_active": true, "kinetic_energy": "Ba 55%, Ag 40%"}, {"frequency_cm-1": 177, "symmetry": "E (⊥ c)", "relative_intensity": 31, "raman_active": true, "kinetic_energy": "F 65%, Ag 24%"}, {"frequency_cm-1": 192, "symmetry": "A2 (∥ c)", "relative_intensity": 13, "raman_active": false, "kinetic_energy": "F 77%, Ba 16%", "motion": "turns AlF₆ groups"}, {"frequency_cm-1": 222, "symmetry": "E (⊥ c)", "relative_intensity": 2, "raman_active": true, "kinetic_energy": "F 96%", "motion": "bends AlF₆ groups"}, {"frequency_cm-1": 253, "symmetry": "A1", "relative_intensity": null, "raman_active": true, "kinetic_energy": "F 100%", "motion": "bends AlF₆ groups"}, {"frequency_cm-1": 317, "symmetry": "E (⊥ c)", "relative_intensity": 0, "raman_active": true, "kinetic_energy": "F 96%", "motion": "bends AlF₆ groups"}, {"frequency_cm-1": 350, "symmetry": "A1", "relative_intensity": null, "raman_active": true, "kinetic_energy": "F 100%", "motion": "bends AlF₆ groups"}, {"frequency_cm-1": 369, "symmetry": "A2 (∥ c)", "relative_intensity": 4, "raman_active": false, "kinetic_energy": "F 77%, Al 21%", "motion": "bends AlF₆ groups"}, {"frequency_cm-1": 370, "symmetry": "E (⊥ c)", "relative_intensity": 0, "raman_active": true, "kinetic_energy": "F 97%", "motion": "stretches Al–F antisymmetrically"}, {"frequency_cm-1": 384, "symmetry": "E (⊥ c)", "relative_intensity": 19, "raman_active": true, "kinetic_energy": "F 81%, Al 19%", "motion": "bends AlF₆ groups"}, {"frequency_cm-1": 538, "symmetry": "A1", "relative_intensity": null, "raman_active": true, "kinetic_energy": "F 100%", "motion": "stretches Al–F symmetrically"}, {"frequency_cm-1": 549, "symmetry": "A2 (∥ c)", "relative_intensity": 42, "raman_active": false, "kinetic_energy": "Al 60%, F 40%", "motion": "stretches Al–F antisymmetrically"}, {"frequency_cm-1": 558, "symmetry": "E (⊥ c)", "relative_intensity": 100, "raman_active": true, "kinetic_energy": "Al 61%, F 39%", "motion": "stretches Al–F antisymmetrically"}]}}, "ground_state": {"method": "r²SCAN", "program": "dft", "energy_above_hull_meV_per_atom": 62, "magnetic_order": "none"}, "notes_on_the_results": {"notes": ["No line or strength counts as a value, since the structure is unstable.", "The Born charges, as means over directions and each element's atoms, are 1.25 for Ag, 2.62 for Ba, 2.91 for Al and −1.13 for F. A line's dipole needn't follow from the mean Born charges, since their principal values run from 0.86 to 1.44 for Ag and from −1.51 to −0.71 for F.", "An imaginary frequency means that in r²SCAN the crystal would distort along that vibration. Moving the atoms along the vibration at 53i cm⁻¹ would lower the space group to P3."]}, "run_times": {"this_property": ["r²SCAN DFPT Γ-point phonons, permittivity and Born charges with their ground state (9 atoms, 80 k-points, further k-points of its own for the field's response): 26 s on 16 vCPUs (AMD EPYC)."]}}